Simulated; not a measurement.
{"material": "amorphous Hf₂Tb₂O₇ on monolayer MoS₂", "family": "amorphous insulators on monolayer channels", "design": {"channel": "MoS2", "host": "Hf", "guest": "Tb", "share": 0.5, "nitrogen": 0}, "what": "one periodic stack of amorphous Hf₂Tb₂O₇ and monolayer MoS₂, with two interfaces", "formula": "Hf20Mo12Tb20H8O74S24", "method": "A stack is periodic, with one perfect trigonal prismatic sheet of 12 formula units between the two faces of a film of the insulator. The film was melted and quenched alone by the learned potential PET-MAD, with every mass set to 25 u, and four hydrogens on each face, which extra anions balance (two H₂O in an oxide). Restraints kept it within 21 Å, the anions apart, and each hydrogen on an anion near its face. That potential, with D3's dispersion, laid the sheet on the film and set the stack's height. Then r²SCAN+rVV10 relaxed its atoms for up to about eight steps at Γ, and r²SCAN at one other k-point lined up the sheet and the film's middle by the potentials at their atoms. The insulator's edges are medians over 6 cells of the glass alone, which PET-MAD quenched and r²SCAN relaxed. They are from PBE0 with 1/ε∞ of exact exchange, in one snapshot of PET-MAD's zero-point and 300 K vibrations. The sheet is cut from the 2H crystal, as r²SCAN+rVV10 relaxes that. Its edges are the free sheet's in HSE06, each moved as spin–orbit coupling moves r²SCAN's. The code is our DFT code, but for the crystal, the spin–orbit shifts and the glass's ε∞, which are VASP's.", "check_against_measurements": {"summary": "This method failed its check, against 20 barriers for holes by photoemission on MoS₂ and WS₂ of one or more layers. A change of insulator was 1.31 eV off (root mean square), where 0.5 was allowed and predicting no change gives 1.28. The values were 1.0 eV off, and the worst, one each of TiO₂ and ZnO, 2.5 eV. Three changes of channel on silica were 0.95 eV off, against 0.57. Six conduction edges by internal photoemission were from 0.4 eV too low to 1.4 eV too high. These figures are from before hydrogen was tethered to the anions in the melt. The channel's gap, which the barrier for electrons subtracts, is unchecked, as are the density, the permittivity and the bonds.", "properties": {}}, "known_limit": "Where our DFT code holds a lanthanide's 4f shell in the core, it uses pslibrary's PAW files with an added f projector. That projector was set by agreement with VASP, so a repeat in VASP isn't wholly independent.", "caveats": ["The barriers rest on the dipoles of the film's faces, which the potential and the assumed amount of hydrogen set, and the standard errors leave that out. The potential feels no long-range field, and nothing keeps a film unpolarised. So a stack's barriers are for the film's middle, between faces whose own can differ by 2 eV. An insulator that is grown on a sheet may meet it quite differently, and its screening of the sheet's gap isn't included.", "A stack has a gap if r²SCAN gives it over 0.3 eV at its one k-point. The others are averaged in, and the mean is unsound if they are the majority.", "The learned potential treated Tb as Y. DFT has Tb with its 4f shell in the core, so the edges leave out any 4f levels.", "By our own rule, a cell is partly crystallised if its cations' strongest Bragg peak is over half a perfect crystal's. Glassy ones have 0.15 to 0.4 of it, and some lie between.", "The hybrid's gaps of these glasses can miss those of real films by about 2 eV either way. Silica's is 9.9 eV against a measured 8.9 (Afanas'ev and Stesmans, 2000).", "The quick quench leaves defects in some films, such as molecules of water, or silicon with under four anions."], "against_photoemission": "This very pair wasn't compared. In the check's Hf₀.₆₄Al₀.₃₆O₁.₈₂ on multilayer MoS₂, the barrier for holes is 0.34 eV below one group's measured value. In the check's HfO₂ on multilayer MoS₂, the barrier for holes is 0.19 eV above the median of 2 series of measurements (whose values span 0.2 eV). This design may miss by another amount.", "this_stack": {"electron_barrier_ev": 3.004, "hole_barrier_ev": 0.921, "r2scan_gap_at_one_k_point_ev": 2.033}, "mean_of_all_stacks": {"electron_barrier_ev": 3.179, "hole_barrier_ev": 0.745, "percent_with_a_gap": 100.0}, "partly_crystallised": false, "strongest_bragg_peak_of_the_cations": 0.334, "closest_pair_across_without_hydrogen": {"atoms": "S–O", "angstrom": 2.81}, "hydrogens_on_no_anion": 0, "oxygens_with_two_or_more_hydrogens": 0, "quench_ps": 14.7, "structure_from_learned_potential": {"lattice_angstrom": [[11.0, 0.0, 0.0], [-5.5, 9.526, 0.0], [0.0, 0.0, 23.833]], "sites_fractional": [["Mo", 0.1453, 0.6526, 0.0677], ["S", 0.8162, 0.3213, 0.0029], ["S", 0.813, 0.3206, 0.1333], ["Mo", 0.3116, 0.9853, 0.0676], ["S", 0.9795, 0.6533, 0.0017], ["S", 0.9773, 0.6542, 0.1316], ["Mo", 0.1458, 0.1544, 0.0682], ["S", 0.8132, 0.8196, 0.0012], ["S", 0.812, 0.819, 0.1321], ["Mo", 0.3138, 0.4867, 0.0675], ["S", 0.9811, 0.1547, 0.0023], ["S", 0.9788, 0.1526, 0.1331], ["Mo", 0.4793, 0.8184, 0.0673], ["S", 0.1464, 0.4861, 0.0026], ["S", 0.1473, 0.4869, 0.1329], ["Mo", 0.4793, 0.3203, 0.0667], ["S", 0.1444, 0.9874, 0.0039], ["S", 0.1453, 0.9861, 0.1329], ["Mo", 0.6466, 0.6534, 0.0665], ["S", 0.312, 0.3195, 0.0019], ["S", 0.3145, 0.3208, 0.1326], ["Mo", 0.8153, 0.9861, 0.0667], ["S", 0.4794, 0.6528, 0.0018], ["S", 0.4815, 0.6539, 0.1327], ["Mo", 0.6483, 0.1535, 0.0669], ["S", 0.3106, 0.8185, 0.0029], ["S", 0.3129, 0.8197, 0.133], ["Mo", 0.8126, 0.4865, 0.0671], ["S", 0.4793, 0.1515, 0.0021], ["S", 0.4804, 0.1533, 0.1318], ["Mo", 0.9777, 0.8196, 0.0671], ["S", 0.6461, 0.4859, 0.0011], ["S", 0.6457, 0.4874, 0.1319], ["Mo", 0.9804, 0.3197, 0.0682], ["S", 0.6476, 0.9857, 0.0025], ["S", 0.6486, 0.9859, 0.1307], ["O", 0.4662, 0.903, 0.8919], ["Tb", 0.5207, 0.1441, 0.7292], ["Hf", 0.5197, 0.8345, 0.4654], ["Tb", 0.567, 0.5125, 0.6942], ["O", 0.9615, 0.6379, 0.5702], ["O", 0.675, 0.5469, 0.6066], ["O", 0.5677, 0.5022, 0.5014], ["Hf", 0.3429, 0.777, 0.8285], ["O", 0.2058, 0.4154, 0.4192], ["O", 0.7732, 0.6628, 0.8646], ["O", 0.827, 0.6327, 0.4461], ["Tb", 0.5879, 0.294, 0.5924], ["Tb", 0.9277, 0.0053, 0.4736], ["O", 0.2804, 0.0428, 0.7152], ["O", 0.9762, 0.7068, 0.3423], ["Hf", 0.4925, 0.1234, 0.8739], ["Tb", 0.5809, 0.8373, 0.3108], ["O", 0.9959, 0.3861, 0.5163], ["O", 0.8246, 0.8224, 0.5445], ["O", 0.7576, 0.236, 0.3075], ["Tb", 0.1881, 0.9775, 0.8017], ["O", 0.0294, 0.4535, 0.7364], ["O", 0.2867, 0.4633, 0.5365], ["O", 0.2702, 0.0235, 0.8887], ["O", 0.8952, 0.1276, 0.5562], ["Tb", 0.2451, 0.5799, 0.6911], ["O", 0.1433, 0.1858, 0.4982], ["Tb", 0.492, 0.5754, 0.5742], ["O", 0.5071, 0.7775, 0.5456], ["O", 0.4825, 0.3233, 0.7481], ["Tb", 0.2287, 0.0667, 0.5494], ["Hf", 0.533, 0.4274, 0.3103], ["Tb", 0.2382, 0.2205, 0.6905], ["O", 0.9655, 0.907, 0.796], ["O", 0.6818, 0.1742, 0.9038], ["O", 0.6431, 0.6618, 0.3091], ["O", 0.8176, 0.5921, 0.7547], ["Hf", 0.5071, 0.932, 0.5996], ["O", 0.092, 0.4214, 0.6252], ["O", 0.9215, 0.2094, 0.4359], ["O", 0.8839, 0.4555, 0.8376], ["Tb", 0.891, 0.276, 0.6824], ["O", 0.1084, 0.6399, 0.462], ["O", 0.039, 0.6109, 0.2465], ["Hf", 0.7873, 0.2105, 0.5074], ["O", 0.7201, 0.4937, 0.349], ["O", 0.7115, 0.9904, 0.4653], ["O", 0.477, 0.94, 0.6849], ["O", 0.238, 0.9042, 0.3852], ["O", 0.4754, 0.6545, 0.6616], ["Hf", 0.8196, 0.2516, 0.8416], ["O", 0.6363, 0.1169, 0.5644], ["O", 0.6908, 0.2786, 0.6683], ["O", 0.4029, 0.1912, 0.4759], ["O", 0.4023, 0.917, 0.4774], ["O", 0.1708, 0.1736, 0.7874], ["O", 0.358, 0.7165, 0.2925], ["O", 0.1069, 0.5367, 0.3504], ["Tb", 0.3458, 0.3643, 0.4634], ["Tb", 0.8936, 0.4688, 0.3139], ["Hf", 0.5913, 0.8343, 0.7098], ["O", 0.8526, 0.3856, 0.4011], ["O", 0.9601, 0.1905, 0.8519], ["O", 0.3586, 0.4257, 0.2747], ["O", 0.3005, 0.4274, 0.726], ["Hf", 0.9962, 0.5939, 0.773], ["Tb", 0.122, 0.6023, 0.5543], ["O", 0.3346, 0.9924, 0.2643], ["Hf", 0.7694, 0.7478, 0.7848], ["O", 0.286, 0.7574, 0.6124], ["O", 0.1378, 0.7252, 0.713], ["Tb", 0.6634, 0.4411, 0.8246], ["O", 0.7377, 0.7632, 0.6995], ["O", 0.6396, 0.1746, 0.4434], ["Hf", 0.7565, 0.1359, 0.3803], ["O", 0.4053, 0.7342, 0.759], ["Hf", 0.229, 0.885, 0.6585], ["O", 0.0877, 0.9119, 0.6221], ["Hf", 0.1004, 0.2929, 0.5609], ["Hf", 0.9451, 0.0852, 0.7824], ["Hf", 0.5443, 0.1409, 0.2881], ["O", 0.4496, 0.4354, 0.3825], ["Tb", 0.8946, 0.9509, 0.624], ["Hf", 0.4224, 0.0605, 0.4195], ["Hf", 0.0444, 0.4422, 0.4298], ["O", 0.7765, 0.9845, 0.3484], ["O", 0.1325, 0.1614, 0.6078], ["O", 0.6299, 0.2279, 0.8081], ["Tb", 0.3485, 0.3929, 0.8105], ["O", 0.47, 0.299, 0.8687], ["O", 0.1461, 0.7398, 0.8252], ["O", 0.981, 0.1233, 0.698], ["O", 0.57, 0.5756, 0.79], ["O", 0.4923, 0.2234, 0.357], ["O", 0.5986, 0.0027, 0.2462], ["O", 0.4003, 0.9864, 0.8057], ["O", 0.7398, 0.3789, 0.5217], ["O", 0.534, 0.004, 0.3589], ["O", 0.8134, 0.1735, 0.763], ["O", 0.6863, 0.9478, 0.6397], ["O", 0.387, 0.0438, 0.603], ["O", 0.5698, 0.3147, 0.253], ["Hf", 0.7972, 0.6267, 0.5374], ["Tb", 0.2034, 0.7723, 0.3038], ["Tb", 0.3163, 0.5385, 0.3471], ["O", 0.9387, 0.8832, 0.4042], ["O", 0.0927, 0.9081, 0.4938], ["Hf", 0.0628, 0.7876, 0.4306], ["O", 0.4828, 0.7197, 0.3974], ["O", 0.7218, 0.9047, 0.7818], ["O", 0.3024, 0.5723, 0.855], ["O", 0.4237, 0.3449, 0.6294], ["Tb", 0.6578, 0.391, 0.4365], ["Hf", 0.8021, 0.7065, 0.3652], ["H", 0.3399, 0.4268, 0.2354], ["H", 0.2986, 0.017, 0.232], ["H", 0.0709, 0.5788, 0.2152], ["H", 0.6955, 0.0574, 0.2351], ["H", 0.2368, 0.0641, 0.9161], ["H", 0.5307, 0.898, 0.9179], ["H", 0.2521, 0.5396, 0.8901], ["H", 0.8492, 0.6993, 0.891]]}, "structure_after_r2scan": {"lattice_angstrom": [[11.0, 0.0, 0.0], [-5.5, 9.526, 0.0], [0.0, 0.0, 23.833]], "sites_fractional": [["Mo", 0.1204, 0.6487, 0.0664], ["S", 0.7906, 0.3175, 0.0013], ["S", 0.7885, 0.3155, 0.1322], ["Mo", 0.288, 0.981, 0.0658], ["S", 0.9545, 0.6488, 0.0003], ["S", 0.9531, 0.6493, 0.1314], ["Mo", 0.122, 0.1495, 0.0664], ["S", 0.7889, 0.8159, 0.0001], ["S", 0.7873, 0.8142, 0.1317], ["Mo", 0.2894, 0.4822, 0.0655], ["S", 0.9556, 0.1492, 0.0005], ["S", 0.9551, 0.1485, 0.1322], ["Mo", 0.4539, 0.8144, 0.0658], ["S", 0.1212, 0.482, 0.0006], ["S", 0.123, 0.4817, 0.1312], ["Mo", 0.4557, 0.3156, 0.0649], ["S", 0.1204, 0.9822, 0.0011], ["S", 0.1222, 0.9822, 0.1318], ["Mo", 0.6216, 0.6486, 0.0653], ["S", 0.2879, 0.3149, 0.9997], ["S", 0.2906, 0.3163, 0.1312], ["Mo", 0.7897, 0.9819, 0.0661], ["S", 0.455, 0.6492, 0.9996], ["S", 0.4554, 0.6485, 0.1313], ["Mo", 0.6235, 0.1492, 0.0658], ["S", 0.2856, 0.8133, 0.0007], ["S", 0.2879, 0.8151, 0.1319], ["Mo", 0.7881, 0.4825, 0.0663], ["S", 0.4566, 0.147, 0.9999], ["S", 0.4557, 0.149, 0.1305], ["Mo", 0.9543, 0.8153, 0.0661], ["S", 0.6227, 0.4824, 0.9996], ["S", 0.6203, 0.482, 0.1311], ["Mo", 0.955, 0.3151, 0.0665], ["S", 0.6238, 0.9814, 0.0016], ["S", 0.6217, 0.981, 0.13], ["O", 0.4566, 0.8953, 0.8956], ["Tb", 0.5271, 0.1502, 0.7287], ["Hf", 0.5254, 0.8333, 0.4682], ["Tb", 0.6044, 0.5195, 0.6956], ["O", 0.9782, 0.6406, 0.5683], ["O", 0.6957, 0.5545, 0.6069], ["O", 0.5792, 0.4972, 0.5042], ["Hf", 0.3452, 0.7736, 0.8288], ["O", 0.2128, 0.4116, 0.4186], ["O", 0.7829, 0.6665, 0.8684], ["O", 0.8368, 0.6337, 0.4453], ["Tb", 0.5927, 0.2988, 0.5897], ["Tb", 0.9324, 0.0034, 0.4698], ["O", 0.2936, 0.055, 0.7117], ["O", 0.9886, 0.705, 0.3419], ["Hf", 0.4885, 0.1166, 0.872], ["Tb", 0.5946, 0.8382, 0.3136], ["O", 0.0066, 0.3888, 0.5161], ["O", 0.8327, 0.8245, 0.5418], ["O", 0.7722, 0.2343, 0.307], ["Tb", 0.184, 0.9623, 0.7944], ["O", 0.0307, 0.4764, 0.7298], ["O", 0.2969, 0.4638, 0.537], ["O", 0.264, 0.016, 0.8848], ["O", 0.9023, 0.1323, 0.5608], ["Tb", 0.2531, 0.5777, 0.6916], ["O", 0.1471, 0.1839, 0.4973], ["Tb", 0.5024, 0.5743, 0.5777], ["O", 0.4947, 0.7703, 0.5477], ["O", 0.4838, 0.3295, 0.7504], ["Tb", 0.2332, 0.0652, 0.5482], ["Hf", 0.5444, 0.4235, 0.3111], ["Tb", 0.2494, 0.2296, 0.6902], ["O", 0.9625, 0.9086, 0.8016], ["O", 0.6779, 0.1612, 0.9024], ["O", 0.6513, 0.6615, 0.3102], ["O", 0.8088, 0.5891, 0.7568], ["Hf", 0.5111, 0.935, 0.6007], ["O", 0.1031, 0.4223, 0.6247], ["O", 0.9271, 0.2085, 0.4385], ["O", 0.884, 0.4549, 0.8386], ["Tb", 0.8969, 0.2838, 0.6798], ["O", 0.1222, 0.6405, 0.4606], ["O", 0.0553, 0.6163, 0.2439], ["Hf", 0.7954, 0.2114, 0.51], ["O", 0.7331, 0.4948, 0.3477], ["O", 0.7156, 0.9895, 0.4713], ["O", 0.4924, 0.9489, 0.6858], ["O", 0.2497, 0.9062, 0.3847], ["O", 0.4847, 0.6457, 0.6659], ["Hf", 0.82, 0.2509, 0.8412], ["O", 0.6451, 0.1215, 0.5677], ["O", 0.6956, 0.2941, 0.6683], ["O", 0.4126, 0.1916, 0.4753], ["O", 0.411, 0.9199, 0.4779], ["O", 0.1722, 0.1659, 0.7856], ["O", 0.3718, 0.7169, 0.2926], ["O", 0.1186, 0.5368, 0.3496], ["Tb", 0.3549, 0.3647, 0.4646], ["Tb", 0.9068, 0.4701, 0.3121], ["Hf", 0.5942, 0.8321, 0.7096], ["O", 0.8621, 0.3837, 0.3998], ["O", 0.9657, 0.1959, 0.8512], ["O", 0.3685, 0.4199, 0.2756], ["O", 0.2813, 0.4203, 0.7313], ["Hf", 0.992, 0.5991, 0.7751], ["Tb", 0.1429, 0.6064, 0.5532], ["O", 0.3523, 0.9927, 0.2622], ["Hf", 0.7662, 0.7526, 0.7896], ["O", 0.285, 0.7543, 0.6212], ["O", 0.1206, 0.77, 0.7251], ["Tb", 0.6633, 0.4432, 0.83], ["O", 0.747, 0.768, 0.7036], ["O", 0.6484, 0.175, 0.4446], ["Hf", 0.7655, 0.1395, 0.3821], ["O", 0.404, 0.7359, 0.7574], ["Hf", 0.2267, 0.8881, 0.6593], ["O", 0.0906, 0.9136, 0.6194], ["Hf", 0.1087, 0.2937, 0.5605], ["Hf", 0.953, 0.0891, 0.7819], ["Hf", 0.5605, 0.1418, 0.2875], ["O", 0.4653, 0.4354, 0.3841], ["Tb", 0.9021, 0.9593, 0.6228], ["Hf", 0.4329, 0.0618, 0.4193], ["Hf", 0.0532, 0.4414, 0.4295], ["O", 0.7871, 0.9826, 0.3571], ["O", 0.1442, 0.1656, 0.6071], ["O", 0.6307, 0.2295, 0.8092], ["Tb", 0.3479, 0.3896, 0.8117], ["O", 0.4688, 0.2923, 0.8729], ["O", 0.1489, 0.7277, 0.8298], ["O", 0.9836, 0.1252, 0.6972], ["O", 0.5708, 0.5781, 0.7955], ["O", 0.506, 0.2252, 0.3557], ["O", 0.62, 0.0037, 0.2474], ["O", 0.4026, 0.9818, 0.8038], ["O", 0.753, 0.3806, 0.5215], ["O", 0.545, 0.0065, 0.3588], ["O", 0.8241, 0.1851, 0.7617], ["O", 0.6845, 0.9346, 0.6368], ["O", 0.3904, 0.042, 0.6027], ["O", 0.5848, 0.3146, 0.252], ["Hf", 0.8129, 0.6315, 0.5369], ["Tb", 0.217, 0.7741, 0.3037], ["Tb", 0.3291, 0.5376, 0.3471], ["O", 0.9541, 0.883, 0.4017], ["O", 0.099, 0.904, 0.4928], ["Hf", 0.0746, 0.7869, 0.4295], ["O", 0.4906, 0.7195, 0.3999], ["O", 0.7191, 0.9087, 0.7831], ["O", 0.3052, 0.5693, 0.855], ["O", 0.4382, 0.359, 0.6302], ["Tb", 0.666, 0.3925, 0.4367], ["Hf", 0.8142, 0.7063, 0.3647], ["H", 0.349, 0.4197, 0.2362], ["H", 0.3092, 0.0296, 0.2375], ["H", 0.0947, 0.585, 0.215], ["H", 0.7194, 0.0624, 0.2403], ["H", 0.236, 0.0716, 0.9066], ["H", 0.545, 0.912, 0.9108], ["H", 0.2436, 0.5334, 0.8872], ["H", 0.8689, 0.7088, 0.8895]]}, "definitions": "The barrier for holes is the channel's valence edge less the insulator's, and that for electrons is the insulator's conduction edge less the channel's. By our own rule, the glass's valence edge passes over one filled level for every 20 anions, which in oxides usually puts it 0.2 to 0.7 eV under the highest, and with nitrogen can put it further. Its conduction edge passes over up to as many empty levels that are spread over fewer than ten atoms.", "run_times": ["r²SCAN and HSE06 on the channel in our DFT code, 2 runs (3 to 12 atoms): 8 to 30 s each on 16 vCPUs (AMD EPYC, Intel Xeon).", "melt, quench and vibrations of the glass with PET-MAD, 6 runs (99 atoms): 1,661 to 1,949 s each on 4 vCPUs (AMD EPYC).", "r²SCAN relaxation of the glass in our DFT code, 6 runs (99 atoms): 117 to 983 s each on 16 vCPUs (AMD EPYC, Intel Xeon).", "levels of the glass in our DFT code, once with HSE06 and twice with dielectric-dependent PBE0, 6 runs (99 atoms): 325 to 671 s each on 16 vCPUs (AMD EPYC, Intel Xeon).", "melt and quench of the film with PET-MAD, 16 runs (122 atoms): 697 to 2,411 s each on 4 vCPUs (AMD EPYC, Intel Xeon).", "relaxation of the sheet on the film with PET-MAD and D3, 16 runs (158 atoms): 283 to 1,664 s each on 4 vCPUs (AMD EPYC, Intel Xeon).", "r²SCAN+rVV10 relaxation of the stack in our DFT code, 16 runs (158 atoms): 76 to 209 s each on 16 vCPUs (AMD EPYC)."]}